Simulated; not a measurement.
{"formula": "Na2VO2(PO4)", "space_group": "P2_1/c", "property": "band gap under pressure", "method": {"name": "r²SCAN, from cells of slightly less and more volume with the shape and atoms relaxed, at 0 K", "program": "dft", "known_error": "In our tests of r²SCAN on nine mostly stiff crystals without moments, the gap's dE/d ln V was on average 1.0 eV from the measured one and its dE/dP 7 meV per GPa, though a soft crystal's error per GPa can be many times that."}, "notes": ["The remaining notes are on the crystal's structure and ground state.", "In a chromate or an alkali metal's vanadate, the gap in r²SCAN can be too wide, as four were by 15 to 23% in our tests."], "caution": "Some of these results are doubtful; see the notes after them.", "values": {"gap_slope_with_pressure_meV_per_GPa": -11.3, "gap_slope_with_log_volume_eV": 0.3, "least_direct_gap_slope_with_log_volume_eV": 0.33, "hydrostatic_bulk_modulus_GPa": 26.8}, "structure": {"cell": {"a": 6.15, "b": 12.471, "c": 8.052, "beta": 119.2}, "sites": [["Na", "4e", 0.1032, 0.1429, 0.4214], ["Na", "4e", 0.258, 0.0762, 0.0683], ["V", "4e", 0.4131, 0.7176, 0.6227], ["P", "4e", 0.2159, 0.6116, 0.8051], ["O", "4e", 0.0793, 0.5067, 0.7443], ["O", "4e", 0.0983, 0.6961, 0.6429], ["O", "4e", 0.2291, 0.6543, 0.9899], ["O", "4e", 0.3129, 0.2259, 0.2619], ["O", "4e", 0.4062, 0.6448, 0.453], ["O", "4e", 0.4815, 0.608, 0.8231]], "relaxed_in": "r²SCAN", "starting_structure": "a measured one from the Crystallography Open Database"}, "ground_state": {"method": "r²SCAN", "program": "dft", "energy_above_hull_meV_per_atom": 0, "band_gap_eV": 3.65, "magnetic_order": "none"}, "notes_on_the_results": {"notes": ["With 2% less and more volume (steps of 0.02 in ln V), and the shape and atoms relaxed, the pressure changes by +0.57 and −0.50 GPa, which is a bulk modulus of 26.8 GPa. Each 1% of volume changes a by 0.20%, b by 0.18% and c by 0.46%, and the angles too.", "The r²SCAN gap changes by −6 meV when squeezed and by +6 meV when stretched, so dE/d ln V is 0.30 eV and dE/dP is −11.3 meV per GPa.", "The least direct gap changes by −7 meV when squeezed and by +6 meV when stretched, so its dE/d ln V is 0.33 eV and its dE/dP is −12.2 meV per GPa.", "A slope of under 1 eV in the volume is within the method's error, so even its sign is unsure."]}, "run_times": {"this_property": ["r²SCAN relaxation in a fixed cell, 9 runs (40 atoms, 90 k-points): from 34 s (3 steps) to 74 s (6 steps) on 16 vCPUs, summing to 7.8 min.", "r²SCAN single point with band energies, 3 runs (40 atoms, bands at 29 k-points): from 13 s (18 k-points) to 17 s (20 k-points) on 16 vCPUs (AMD EPYC), summing to 44 s.", "Together these used 2.3 vCPU-hours."]}}